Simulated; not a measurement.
{"material": "amorphous SiO₂/largely crystalline HfO₂ with an oxide layer of 75% Te and 25% Dy", "family": "dipole layers between amorphous silica and largely crystalline hafnia", "design": {"dopant": "Te", "codopant": "Dy", "share": 25}, "added_cations_1e14_per_cm2": {"Dy": 1.81, "Te": 5.44}, "method": "Learned potentials made this structure. NEP89 quenched the two films, and PET-MAD relaxed them, and then, with every mass set to 25 u, melted the middle of the stack at 5000 K, held it at 3200 K for 4.5 ps, cooled it to 1400 K in 9 ps and then to 100 K, and relaxed it. r²SCAN in our DFT code at 500 eV (PAW, Γ point, dipole correction) then relaxed it for up to 12 steps, towards 0.12 eV/Å. Atoms tagged 0 stayed where the potentials put them, and those tagged 2 moved as one body. The undoped stacks' and crystalline oxides' values were calculated beforehand in our DFT code, with the same PAW files. A threshold shift is the vacuum step of a blank, which is the same stack with a layer of HfO₂, less this stack's. The learned potential is poor for open 4f shells, so it melted Y in place of Dy, and only the DFT relaxation tells the two apart. There Dy is trivalent, with its 4f electrons held in the core, so their levels are left out of the gap.", "check_against_measurements": "This method missed its check: for six elements, differences between mean shifts were 0.32 V off, where 0.25 was allowed and predicting no change gives 0.44. That supports a large change's direction, and not its size. The other quantities are unchecked. Measured with Dy alone, in other stacks: about −0.25 V from a 1 nm cap, of which an unknown share reached the interface (Van Elshocht et al., Journal of Vacuum Science and Technology B 27, 209, 2009). No measured shift was compared for Te.", "limits": "There is no silicon channel, gate metal or fixed charge, and the layer was put at the interface by hand. The potentials have no explicit long-range electrostatics. PET-MAD's energies favour large dipoles more than r²SCAN's do, so it probably exaggerates differences between layers. The slab's free faces can set its gap. The melt's height is fixed by an assumed volume for each oxide, which the added thickness mostly repeats.", "note": "This is one small glass. Its step scatters from glass to glass by 0.6 to 1.2 V, depending on the layer, so only the mean of many is a prediction. A state's shares are as our DFT code divides it among the atoms, and another division would give other shares.", "caution": "Some of these results are doubtful; see the notes after them.", "zero_of_the_shifts": "The blank only adds HfO₂ to HfO₂, which should shift nothing, yet its vacuum step lies 0.26 ± 0.05 V from that of the stack with no layer, for an unknown cause. So the zero of these shifts is unsure by about that much, and those from the blank were mostly more negative than the measured ones.", "threshold_shift_of_all_cells_V": {"mean": -0.775, "standard_error": 0.076, "cells": 127, "mean_from_the_stack_with_no_layer": -0.503}, "r2SCAN": {"vacuum_step_hafnia_less_silica_eV": -0.195, "slab_gap_eV": 2.419, "highest_filled_state_shares": {"O": 0.94, "Si": 0.0, "Hf": 0.05, "Dy": 0.0, "Te": 0.0}, "lowest_empty_state_shares": {"O": 0.43, "Si": 0.01, "Hf": 0.01, "Dy": 0.0, "Te": 0.55}, "threshold_shift_V": -1.201, "largest_force_left_eV_per_angstrom": 1.079, "dopants": {"Dy": {"effective_coordination_number": 5.9, "oxygen_bond_angstrom": 2.296, "share_of_its_oxygens_on_Si": 0.31, "share_of_its_oxygens_on_Hf": 0.69}, "Te": {"effective_coordination_number": 3.53, "oxygen_bond_angstrom": 1.952, "share_of_its_oxygens_on_Si": 0.16, "share_of_its_oxygens_on_Hf": 0.63}}, "Si_O_Si_bridges": 43, "oxygens_on_one_Si": 10, "O_O_bonds": 0}, "structure_from_the_learned_potentials": {"cell_angstrom": [10.5, 10.5, 30.0], "elements": "O O Si O Si O O O O O Si Si O O O O O O O Si O O Si O O O O O Si O O O O Si O Si O Si O O Si O O O Si O O O Si O Si Si Si Si Si O O O O O O O O O Si Si Si Si O Si O Si O O O Hf O O O O O O O Hf Hf O O O O O Hf Hf O O O O O O Hf Hf O O Hf O Hf O O Hf Hf O Hf Hf O O Hf O Hf O O Hf O O O O O O Hf O Hf O O Hf O O O Hf O Hf Hf O O Hf Hf O O Dy Te Te O O O Te O Te O O O O O O O O Dy O Te O Te", "tags": "11101100100001111100010011001010101110101001101101000000001100000111111121221212111222211121221111211111122112211222122221212222112211121122211211111111111111111111111", "positions_angstrom": [[0.006, 3.06, 11.986], [10.222, 4.371, 9.651], [2.331, 0.452, 9.555], [2.556, 7.418, 8.788], [0.58, 1.729, 11.262], [9.953, 1.726, 14.383], [2.048, 0.667, 7.961], [3.734, 3.728, 6.027], [1.364, 9.646, 9.865], [0.396, 8.59, 7.743], [4.088, 7.032, 8.437], [5.14, 9.681, 6.908], [4.251, 5.845, 7.35], [1.898, 2.806, 15.549], [4.95, 8.318, 12.114], [6.174, 3.271, 12.264], [0.665, 7.255, 10.279], [0.65, 5.456, 11.91], [7.866, 5.01, 7.638], [4.957, 4.532, 6.712], [5.914, 10.472, 8.11], [8.335, 10.42, 9.079], [1.022, 4.642, 8.601], [4.654, 8.32, 7.647], [7.461, 1.588, 10.903], [6.533, 9.045, 10.356], [7.579, 8.41, 7.939], [7.849, 2.363, 8.377], [8.533, 2.326, 14.721], [9.134, 9.117, 5.866], [1.152, 0.746, 12.43], [1.551, 3.405, 7.689], [6.907, 4.344, 9.956], [1.189, 8.236, 9.091], [3.387, 1.594, 13.944], [10.023, 4.441, 11.304], [2.17, 9.726, 14.356], [7.139, 3.821, 8.457], [3.099, 6.556, 11.67], [9.204, 5.132, 5.495], [1.711, 6.136, 10.894], [6.347, 9.361, 5.833], [3.873, 10.435, 6.235], [2.142, 5.096, 9.696], [6.318, 9.271, 11.93], [7.524, 7.031, 5.752], [5.867, 5.817, 11.959], [1.822, 1.864, 10.233], [2.306, 0.413, 6.377], [3.653, 0.094, 10.377], [7.704, 5.474, 6.09], [7.001, 9.549, 8.933], [0.225, 5.644, 5.883], [2.143, 3.384, 6.147], [7.676, 8.526, 6.313], [5.615, 3.677, 7.928], [6.231, 4.824, 5.683], [2.024, 1.841, 5.644], [4.9, 6.777, 9.798], [9.897, 1.442, 10.191], [0.423, 7.21, 5.427], [0.58, 5.734, 7.476], [1.295, 9.807, 5.711], [1.266, 4.502, 5.318], [0.193, 8.676, 6.151], [4.699, 6.836, 11.398], [6.864, 4.57, 11.526], [8.418, 1.408, 9.609], [8.49, 4.827, 11.817], [6.707, 1.718, 12.305], [8.095, 1.818, 16.212], [1.831, 4.31, 17.484], [9.095, 6.855, 22.847], [3.145, 4.677, 16.599], [7.345, 9.608, 24.621], [5.598, 8.319, 24.241], [0.386, 2.989, 20.558], [2.1, 4.335, 22.658], [7.744, 7.179, 14.674], [3.849, 1.925, 24.68], [9.492, 0.062, 18.814], [7.218, 3.157, 20.05], [5.386, 5.381, 18.977], [9.101, 3.077, 24.245], [0.347, 0.491, 23.147], [5.603, 4.327, 22.661], [0.351, 1.925, 24.674], [3.78, 0.289, 21.078], [0.345, 0.384, 20.986], [7.345, 5.467, 21.002], [9.096, 8.32, 24.24], [9.17, 9.596, 20.518], [3.842, 9.61, 24.615], [7.346, 7.168, 24.668], [0.907, 0.219, 16.365], [5.8, 7.957, 19.497], [3.741, 5.481, 20.979], [0.372, 8.348, 20.967], [7.347, 5.736, 23.141], [0.35, 1.428, 19.153], [7.346, 10.401, 21.0], [4.534, 2.402, 16.807], [5.549, 4.2, 20.539], [2.084, 0.337, 19.044], [2.118, 9.429, 20.57], [3.844, 7.17, 24.667], [3.847, 4.365, 24.613], [2.152, 4.057, 20.498], [0.245, 6.896, 19.596], [0.343, 9.611, 24.612], [3.845, 5.738, 23.141], [9.318, 5.289, 15.918], [9.256, 2.756, 18.62], [7.351, 1.923, 24.682], [3.848, 0.491, 23.153], [0.349, 4.366, 24.609], [3.768, 1.365, 18.425], [5.601, 9.578, 22.663], [2.098, 6.858, 22.843], [5.601, 3.074, 24.248], [2.1, 1.606, 22.859], [1.987, 7.894, 19.09], [5.597, 6.852, 22.851], [3.892, 7.324, 17.357], [2.094, 9.581, 22.657], [9.099, 4.33, 22.658], [2.1, 3.077, 24.243], [5.6, 1.602, 22.866], [1.271, 1.148, 14.559], [1.855, 2.864, 18.311], [9.098, 1.606, 22.861], [7.349, 0.489, 23.154], [6.565, 7.535, 16.865], [9.348, 5.409, 19.113], [3.905, 3.0, 20.017], [2.096, 8.322, 24.237], [0.495, 5.528, 21.048], [5.463, 9.689, 20.506], [0.346, 5.74, 23.136], [7.352, 4.364, 24.616], [9.091, 9.581, 22.661], [9.053, 4.078, 20.488], [3.964, 6.929, 19.36], [0.348, 7.17, 24.663], [4.478, 8.45, 14.946], [3.413, 10.399, 12.557], [8.187, 8.528, 16.087], [7.506, 2.719, 17.83], [5.744, 0.327, 12.307], [8.544, 3.927, 14.682], [3.561, 10.489, 16.844], [4.968, 6.952, 15.874], [8.888, 7.897, 19.55], [9.191, 7.595, 13.366], [0.414, 4.678, 16.802], [7.674, 4.536, 17.207], [7.595, 8.959, 12.782], [9.613, 8.934, 14.671], [5.368, 0.442, 18.95], [10.143, 6.27, 14.392], [1.963, 5.308, 18.854], [3.791, 8.32, 20.801], [7.362, 6.483, 18.836], [9.158, 7.16, 16.962], [2.245, 9.322, 16.266], [7.496, 1.616, 13.682], [3.733, 3.191, 15.282]]}, "structure_after_r2SCAN": {"cell_angstrom": [10.5, 10.5, 30.0], "elements": "O O Si O Si O O O O O Si Si O O O O O O O Si O O Si O O O O O Si O O O O Si O Si O Si O O Si O O O Si O O O Si O Si Si Si Si Si O O O O O O O O O Si Si Si Si O Si O Si O O O Hf O O O O O O O Hf Hf O O O O O Hf Hf O O O O O O Hf Hf O O Hf O Hf O O Hf Hf O Hf Hf O O Hf O Hf O O Hf O O O O O O Hf O Hf O O Hf O O O Hf O Hf Hf O O Hf Hf O O Dy Te Te O O O Te O Te O O O O O O O O Dy O Te O Te", "tags": "11101100100001111100010011001010101110101001101101000000001100000111111121221212111222211121221111211111122112211222122221212222112211121122211211111111111111111111111", "positions_angstrom": [[-0.021, 2.96, 11.922], [10.226, 4.374, 9.656], [2.391, 0.431, 9.512], [2.556, 7.418, 8.788], [0.572, 1.667, 11.141], [9.66, 1.022, 14.372], [2.048, 0.667, 7.961], [3.734, 3.728, 6.027], [1.42, 9.634, 9.868], [0.396, 8.59, 7.743], [4.088, 7.032, 8.437], [5.14, 9.681, 6.908], [4.251, 5.845, 7.35], [1.546, 2.661, 14.946], [4.95, 8.305, 12.111], [6.135, 3.226, 12.194], [0.664, 7.25, 10.279], [0.647, 5.404, 11.922], [7.866, 5.01, 7.638], [4.957, 4.532, 6.712], [5.914, 10.472, 8.11], [8.299, 10.428, 9.181], [1.022, 4.642, 8.601], [4.654, 8.32, 7.647], [7.707, 1.649, 11.05], [6.489, 8.979, 10.311], [7.579, 8.41, 7.939], [7.849, 2.363, 8.377], [8.461, 1.905, 14.889], [9.134, 9.117, 5.866], [0.986, 0.557, 12.238], [1.551, 3.405, 7.689], [6.935, 4.339, 9.949], [1.189, 8.236, 9.091], [3.241, 1.27, 13.716], [10.016, 4.389, 11.319], [2.026, 9.301, 13.969], [7.139, 3.821, 8.457], [3.086, 6.549, 11.666], [9.204, 5.132, 5.495], [1.692, 6.118, 10.904], [6.347, 9.361, 5.833], [3.873, 10.435, 6.235], [2.14, 5.094, 9.695], [6.332, 9.26, 11.885], [7.524, 7.031, 5.752], [5.859, 5.784, 11.944], [1.944, 1.816, 10.282], [2.306, 0.413, 6.377], [3.763, 0.007, 10.171], [7.704, 5.474, 6.09], [7.001, 9.549, 8.933], [0.225, 5.644, 5.883], [2.143, 3.384, 6.147], [7.676, 8.526, 6.313], [5.615, 3.677, 7.928], [6.231, 4.824, 5.683], [2.024, 1.841, 5.644], [4.886, 6.756, 9.8], [10.013, 1.522, 9.907], [0.423, 7.21, 5.427], [0.58, 5.734, 7.476], [1.295, 9.807, 5.711], [1.266, 4.502, 5.318], [0.193, 8.676, 6.151], [4.695, 6.814, 11.403], [6.859, 4.531, 11.52], [8.448, 1.438, 9.622], [8.481, 4.753, 11.848], [6.727, 1.694, 12.323], [7.971, 1.392, 16.361], [1.799, 3.959, 17.587], [8.829, 6.779, 22.97], [2.996, 4.225, 16.494], [7.079, 9.531, 24.743], [5.332, 8.242, 24.364], [0.251, 2.917, 20.552], [1.834, 4.259, 22.78], [7.286, 7.18, 14.592], [3.583, 1.849, 24.802], [9.254, -0.003, 18.915], [7.02, 3.084, 20.056], [5.138, 5.204, 19.096], [8.835, 3.0, 24.368], [0.081, 0.415, 23.269], [5.337, 4.25, 22.783], [0.085, 1.849, 24.797], [3.473, 0.148, 21.227], [0.114, 0.305, 21.088], [7.165, 5.386, 21.088], [8.83, 8.243, 24.362], [8.88, 9.538, 20.612], [3.576, 9.533, 24.738], [7.08, 7.091, 24.79], [1.382, -0.022, 16.186], [5.517, 7.858, 19.553], [3.536, 5.462, 21.142], [0.061, 8.287, 21.074], [7.081, 5.66, 23.263], [0.197, 1.274, 19.271], [7.039, 10.337, 21.055], [4.018, 1.775, 16.282], [5.336, 4.048, 20.688], [1.766, -0.078, 18.982], [1.875, 9.262, 20.706], [3.578, 7.093, 24.789], [3.581, 4.288, 24.735], [2.048, 3.899, 20.746], [-0.094, 6.836, 19.732], [0.077, 9.534, 24.734], [3.579, 5.662, 23.263], [9.171, 4.913, 16.222], [9.107, 2.616, 18.69], [7.085, 1.847, 24.804], [3.582, 0.415, 23.276], [0.083, 4.29, 24.731], [3.253, 0.565, 17.708], [5.335, 9.501, 22.785], [1.832, 6.781, 22.966], [5.335, 2.997, 24.37], [1.834, 1.529, 22.981], [1.741, 7.576, 19.302], [5.331, 6.775, 22.973], [3.448, 6.772, 17.462], [1.828, 9.505, 22.78], [8.833, 4.254, 22.78], [1.834, 3.001, 24.366], [5.334, 1.526, 22.988], [1.078, 0.793, 14.35], [1.807, 2.396, 18.118], [8.832, 1.529, 22.984], [7.083, 0.412, 23.276], [6.033, 7.242, 16.86], [9.114, 5.301, 19.083], [3.701, 2.928, 20.554], [1.83, 8.245, 24.359], [0.093, 5.443, 21.146], [5.133, 9.628, 20.567], [0.08, 5.664, 23.258], [7.086, 4.287, 24.738], [8.825, 9.504, 22.783], [8.895, 4.029, 20.551], [3.718, 6.752, 19.52], [0.082, 7.094, 24.785], [3.694, 7.408, 14.875], [3.319, 10.207, 12.289], [7.684, 8.251, 16.17], [7.349, 2.381, 17.977], [5.764, 0.32, 12.167], [8.799, 3.47, 14.937], [3.643, 9.37, 16.665], [4.554, 6.2, 16.1], [8.584, 7.839, 19.621], [8.97, 7.436, 13.578], [0.394, 4.45, 16.956], [7.427, 4.16, 17.257], [7.615, 8.948, 12.716], [9.33, 8.667, 14.968], [4.78, 0.201, 18.864], [9.665, 5.996, 14.614], [2.014, 4.875, 18.954], [3.557, 8.213, 20.923], [7.065, 6.36, 18.955], [8.581, 6.848, 17.043], [2.138, 8.609, 15.783], [7.262, 1.621, 13.808], [3.403, 2.896, 14.913]]}, "notes_on_the_results": {"known_limit": "Where our DFT code holds a lanthanide's 4f shell in the core, it uses pslibrary's PAW files with an added f projector. That projector was set by agreement with VASP, so a repeat in VASP isn't wholly independent. "}, "run_times": ["melt and quench of 2 cells with the learned potential PET-MAD, 64 runs (167 atoms): 2,079 to 9,464 s each on 4 vCPUs (AMD EPYC, Intel Xeon).", "r²SCAN relaxation in our DFT code, 127 runs (167 atoms): 166 to 764 s each on 16 vCPUs (AMD EPYC, Intel Xeon).", "HSE06 single point in our DFT code, 4 runs (167 atoms): 463 to 773 s each on 16 vCPUs (AMD EPYC)."]}